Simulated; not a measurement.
{"formula": "Fe3OF5", "space_group": "C2/m", "property": "refractive index and optical absorption", "method": {"name": "r²SCAN+U by independent particles, moved to HSE06's gap, without excitons, local fields, phonons or spin–orbit coupling", "program": "dft", "known_error": "We have no test on magnets, and in our tests on 54 other crystals with direct gaps over 1.2 eV, it missed the refractive index measured below the gap by 3% on average."}, "notes": ["In a magnet one shift for all transitions is crude, and those within an ion's own shell, which colour many such crystals, are missing.", "The onsets share the error of HSE06's gap. In our tests on 44 magnetic insulators of 3d metals, HSE06 missed the measured gap, mostly an edge of absorption, by 0.7 eV on average, and was usually too wide.", "Coordinates of k are in the reciprocal axes of the conventional cell.", "The remaining notes are on the crystal's structure and ground state.", "In our tests on five chlorides and bromides, the gap in r²SCAN with a U was up to 1.5 eV too narrow. We have tested no fluoride, whose gap may be several eV too narrow.", "r²SCAN+U can choose the wrong magnetic order, or give one to a crystal that really has none."], "caution": "Some of these results are doubtful; see the notes after them.", "structure": {"cell": {"a": 9.174, "b": 6.738, "c": 7.283, "beta": 109.76}, "sites": [["Fe", "2a", 0, 0, 0], ["Fe", "2c", 0, 0, 0.5], ["Fe", "4i", 0.338, 0, 0.8255], ["Fe", "4i", 0.3562, 0, 0.3468], ["O", "4i", 0.4292, 0, 0.6251], ["F", "4g", 0, 0.2913, 0], ["F", "4i", 0.12, 0, 0.3131], ["F", "4i", 0.2463, 0, 0.047], ["F", "8j", 0.1598, 0.2041, 0.6789]], "relaxed_in": "r²SCAN+U (U = 2.5 eV on Fe)", "starting_structure": "a calculated one from the Alexandria database"}, "values": {"refractive_index_at_long_wavelengths": 1.73, "electronic_permittivity": 3.01, "refractive_index_at_589_nm": 1.81, "refractive_index_at_589_nm_by_polarisation": {"along b": 1.69, "at 25° from a": 1.86, "at 44° from c": 1.87}, "birefringence_at_long_wavelengths": 0.128, "birefringence_at_589_nm": 0.178, "abbe_number": null, "onset_of_direct_absorption_at_1_per_μm_eV": 2.29, "onset_above_band_gap_eV": 0.7, "onset_of_direct_absorption_at_10_per_μm_eV": 3.2, "direct_absorption_at_589_nm_per_μm": 0, "efficiency_of_an_ideal_solar_cell_0.5_μm_thick_by_direct_absorption_percent": 4.1}, "ground_state": {"method": "r²SCAN+U", "program": "dft", "energy_above_hull_meV_per_atom": 14, "magnetic_order": "ferrimagnetic"}, "notes_on_the_results": {"notes": ["Every transition is moved up by 0.57 eV, which makes the least direct gap 2.20 eV, as in HSE06. The band gap in HSE06 is 1.59 eV, and without a phonon or the flip of a spin nothing is absorbed between the two.", "The transition across r²SCAN+U's least direct gap, at the zone-boundary point k = (0.5, 0.5, 0), is forbidden or nearly so: its Kane energy 2|p|²/m is under 0.01 eV. No transition at that point up to 3.0 eV higher has a mean Kane energy of 1 eV.", "Some polarisation reaches 1 per μm at 2.28 eV, but from 2.39 to 2.73 eV none does, and only at 3.18 eV do they all. The first polarisation lies at 47° from a and the last along b, 90° apart. In between, the strongest absorption falls back to 0.00 per μm, at 2.53 eV.", "Up to 9 eV, the mean ε₂, smoothed by 0.1 eV, has 6 peaks, of which the lowest in energy and the most prominent are 0.73 at 3.2 eV, 1.8 at 4.3 eV, 1.7 at 4.9 eV and 1.8 at 7.2 eV.", "The mean index rises by 0.0455 from 656 to 486 nm, for an Abbe number of 17.8, which doesn't count, since the crystal absorbs at or near those wavelengths.", "Sunlight (AM1.5G) offers 25.8 mA/cm² above the band gap of 1.59 eV, of which a film 500 nm thick on a mirror, with no reflection at its front, absorbs 3.6 by direct transitions. With only the radiative loss of a perfect absorber with that gap, a film's efficiency would be 4.1%.", "A weaker band lies below the main absorption, and the onset at 1 per μm may be either's."]}, "run_times": {"this_property": ["HSE06 single point with band energies (18 atoms, 45 k-points, bands at 5 k-points, spin-polarised): 61 s on 16 vCPUs (AMD EPYC).", "r²SCAN+U single point with independent-particle optics (18 atoms, 192 k-points, 169 bands, k·p interpolation between the k-points, spin-polarised): 61 s on 16 vCPUs (AMD EPYC).", "r²SCAN+U single point with independent-particle optics (18 atoms, 192 k-points, 1 k-point for the optics, 55 empty bands, spin-polarised): 76 s on 16 vCPUs (AMD EPYC).", "Together these used 53 vCPU-minutes."]}}